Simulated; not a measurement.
{"material": "amorphous Ta₀.₇P₀.₃O₂.₅ on InGaSb₂", "family": "amorphous insulators on silicon, germanium and other cubic channels", "design": {"channel": "InGaSb2", "host": "Ta", "guest": "P", "share": 0.3, "nitrogen": 0}, "what": "one periodic stack of amorphous Ta₀.₇P₀.₃O₂.₅ and InGaSb₂(001), with two interfaces", "formula": "Ga24In24Ta32O127P14Sb40", "method": "A stack is periodic, with two abrupt interfaces on InGaSb₂(001), and has no native oxide, interlayer, hydrogen or fixed charge. Both of the channel's faces end in Ga and In. The insulator has just enough extra anions to take the electrons of the faces' cut bonds. The channel is an unstrained, ordered cell of eight atoms, and not a random alloy. The insulator was melted and quenched between the faces by the learned potential PET-MAD, with every mass set to 25 u, under restraints that keep the channel whole, its back bonds free of anions, the anions apart and the film unpolarised. Then r²SCAN relaxed it for up to about eight steps at one k-point, with the channel's inner planes held, and lined up the two sides by the potentials at their atoms. The insulator's edges are medians over 6 cells of the glass alone, which PET-MAD quenched and r²SCAN relaxed. They are from PBE0 with 1/ε∞ of exact exchange, in one snapshot of PET-MAD's zero-point and 300 K vibrations. The channel's edges are HSE06's at r²SCAN's lattice, with the valence edge raised as spin–orbit coupling raises r²SCAN's. The code is our DFT code, but for the channel's lattice and spin–orbit shift and the glass's ε∞, which are VASP's.", "check_against_measurements": {"summary": "This method failed its check, against internal photoemission from one group on 12 channels and photoemission from seven groups on silicon. Between channels, a change in the insulator's conduction edge over the channel's valence edge was 0.68 eV off (root mean square), where 0.5 was allowed and predicting no change gives 0.70. A change of insulator was 0.69 eV off for electrons, against 0.64, and 0.87 for holes, against 0.92. Without silica, both were about twice as far off as predicting no change. Against internal photoemission, the conduction edges of insulators other than silica lay 0.5 eV too low on silicon, on average, and 0.5 eV too high on germanium. Barriers for holes were 0.7 eV too high on average, and Al₂O₃'s and HfO₂'s on silicon 0.9 to 2.3 eV too high. Nine of the alloy channels weren't compared, SiGe among them. The channel's gap, which the barrier for electrons subtracts, is unchecked, as are the density, the permittivity and the bonds.", "properties": {}}, "caveats": ["The potential feels no long-range field, and it sets where the ions near the interface end up, and so the interface's dipole. Melting eight pairs again in r²SCAN moved their mean barriers by up to 0.7 eV, and the standard errors leave that out.", "A stack has a gap if r²SCAN gives it over 0.3 eV at its one k-point. The others are averaged in, and the mean is unsound if they are the majority.", "By our own rule, a cell is partly crystallised if its cations' strongest Bragg peak is over half a perfect crystal's. Glassy ones have 0.15 to 0.4 of it, and some lie between.", "The hybrid's gaps of these glasses can miss those of real films by about 2 eV either way. Silica's is 9.9 eV against a measured 8.9 (Afanas'ev and Stesmans, 2000)."], "caution": "Some of these results are doubtful; see the notes after them.", "this_stack": {"electron_barrier_ev": 2.5, "hole_barrier_ev": 3.459, "r2scan_gap_at_one_k_point_ev": 1.086}, "mean_of_all_stacks": {"electron_barrier_ev": 1.949, "hole_barrier_ev": 4.01, "percent_with_a_gap": 90.0}, "partly_crystallised": false, "strongest_bragg_peak_of_the_cations": 0.165, "mean_atom_of_the_channel_faces": {"bonds_to_insulator_anions": 2.25, "bonds_to_insulator_cations": 0.125, "bonds_along_the_face": 0.0, "share_with_under_four_bonds": 0.0}, "largest_force_left_ev_angstrom": 0.081, "quench_ps": 13.8, "structure_from_learned_potential": {"lattice_angstrom": [[12.697, 0.0, 0.0], [0.0, 12.697, 0.0], [0.0, 0.0, 35.25]], "sites_fractional": [["Ga", 0.0137, 0.0059, 0.4575], ["In", 0.2435, 0.2159, 0.4572], ["Ga", 0.9988, 0.4939, 0.4609], ["In", 0.2646, 0.7656, 0.4361], ["Ga", 0.4712, 0.971, 0.441], ["In", 0.7305, 0.2754, 0.461], ["Ga", 0.5092, 0.5248, 0.4424], ["In", 0.7204, 0.7269, 0.4488], ["Sb", 0.1107, 0.3628, 0.4139], ["Sb", 0.3879, 0.1316, 0.4035], ["Sb", 0.0991, 0.8769, 0.4036], ["Sb", 0.3877, 0.6291, 0.3961], ["Sb", 0.622, 0.3832, 0.404], ["Sb", 0.8792, 0.1352, 0.4173], ["Sb", 0.6133, 0.867, 0.401], ["Sb", 0.8859, 0.6199, 0.4104], ["Ga", 0.9964, 0.2466, 0.3647], ["In", 0.2473, 0.0009, 0.3617], ["Ga", 0.9936, 0.7447, 0.3605], ["In", 0.2393, 0.4893, 0.3639], ["Ga", 0.5036, 0.2551, 0.3595], ["In", 0.7564, 0.007, 0.364], ["Ga", 0.5037, 0.7517, 0.3551], ["In", 0.7577, 0.505, 0.3602], ["Sb", 0.1164, 0.125, 0.3152], ["Sb", 0.3836, 0.375, 0.3152], ["Sb", 0.1164, 0.625, 0.3152], ["Sb", 0.3836, 0.875, 0.3152], ["Sb", 0.6164, 0.125, 0.3152], ["Sb", 0.8836, 0.375, 0.3152], ["Sb", 0.6164, 0.625, 0.3152], ["Sb", 0.8836, 0.875, 0.3152], ["Ga", 0.0, 0.0, 0.2702], ["In", 0.25, 0.25, 0.2702], ["Ga", 0.0, 0.5, 0.2702], ["In", 0.25, 0.75, 0.2702], ["Ga", 0.5, 0.0, 0.2702], ["In", 0.75, 0.25, 0.2702], ["Ga", 0.5, 0.5, 0.2702], ["In", 0.75, 0.75, 0.2702], ["Sb", 0.1164, 0.375, 0.2251], ["Sb", 0.3836, 0.125, 0.2251], ["Sb", 0.1164, 0.875, 0.2251], ["Sb", 0.3836, 0.625, 0.2251], ["Sb", 0.6164, 0.375, 0.2251], ["Sb", 0.8836, 0.125, 0.2251], ["Sb", 0.6164, 0.875, 0.2251], ["Sb", 0.8836, 0.625, 0.2251], ["Ga", 0.0, 0.25, 0.1801], ["In", 0.25, 0.0, 0.1801], ["Ga", 0.0, 0.75, 0.1801], ["In", 0.25, 0.5, 0.1801], ["Ga", 0.5, 0.25, 0.1801], ["In", 0.75, 0.0, 0.1801], ["Ga", 0.5, 0.75, 0.1801], ["In", 0.75, 0.5, 0.1801], ["Sb", 0.1164, 0.125, 0.1351], ["Sb", 0.3836, 0.375, 0.1351], ["Sb", 0.1164, 0.625, 0.1351], ["Sb", 0.3836, 0.875, 0.1351], ["Sb", 0.6164, 0.125, 0.1351], ["Sb", 0.8836, 0.375, 0.1351], ["Sb", 0.6164, 0.625, 0.1351], ["Sb", 0.8836, 0.875, 0.1351], ["Ga", 0.0032, 0.9992, 0.0891], ["In", 0.2413, 0.2545, 0.089], ["Ga", 0.001, 0.5008, 0.0881], ["In", 0.2512, 0.7488, 0.0931], ["Ga", 0.4968, 0.0021, 0.0935], ["In", 0.7562, 0.2418, 0.089], ["Ga", 0.5021, 0.496, 0.0924], ["In", 0.7509, 0.753, 0.0914], ["Sb", 0.1064, 0.3674, 0.0383], ["Sb", 0.363, 0.1032, 0.0493], ["Sb", 0.141, 0.8859, 0.0493], ["Sb", 0.3717, 0.6082, 0.0505], ["Sb", 0.6044, 0.3627, 0.0475], ["Sb", 0.8749, 0.1087, 0.0414], ["Sb", 0.6118, 0.8811, 0.0507], ["Sb", 0.8807, 0.6293, 0.0466], ["Ga", 0.9569, 0.2513, 0.9942], ["In", 0.288, 0.9666, 0.9878], ["Ga", 0.0183, 0.7601, 0.0118], ["In", 0.2841, 0.4486, 0.9996], ["Ga", 0.4701, 0.2329, 0.0084], ["In", 0.6856, 0.034, 0.9956], ["Ga", 0.5332, 0.6978, 0.0178], ["In", 0.7559, 0.4782, 0.0085], ["Ta", 0.5355, 0.5285, 0.8632], ["Ta", 0.7465, 0.8697, 0.8165], ["O", 0.5897, 0.3474, 0.6096], ["Ta", 0.9582, 0.0094, 0.6352], ["Ta", 0.4855, 0.8904, 0.8581], ["Ta", 0.2651, 0.9863, 0.4963], ["O", 0.4466, 0.6735, 0.9418], ["Ta", 0.5207, 0.8216, 0.9464], ["O", 0.6937, 0.0584, 0.7085], ["P", 0.23, 0.2911, 0.5496], ["O", 0.2597, 0.3712, 0.8303], ["Ta", 0.6238, 0.0591, 0.5183], ["O", 0.0449, 0.2369, 0.8613], ["O", 0.2257, 0.5469, 0.4452], ["O", 0.198, 0.6848, 0.9162], ["O", 0.6709, 0.7706, 0.7842], ["O", 0.6577, 0.0041, 0.6217], ["O", 0.4304, 0.4356, 0.4728], ["Ta", 0.8657, 0.4255, 0.9317], ["O", 0.3027, 0.279, 0.7615], ["O", 0.1781, 0.1527, 0.7951], ["O", 0.9141, 0.5964, 0.8225], ["Ta", 0.2264, 0.4116, 0.7746], ["Ta", 0.0386, 0.6509, 0.9241], ["P", 0.775, 0.1711, 0.919], ["O", 0.8391, 0.7352, 0.6158], ["O", 0.2733, 0.3409, 0.9001], ["O", 0.4527, 0.8985, 0.8076], ["O", 0.957, 0.9422, 0.5], ["Ta", 0.5154, 0.5208, 0.6876], ["O", 0.9793, 0.8771, 0.9813], ["O", 0.3737, 0.5791, 0.6999], ["P", 0.3087, 0.4126, 0.8668], ["O", 0.6079, 0.6475, 0.585], ["O", 0.6362, 0.776, 0.6378], ["O", 0.3518, 0.0873, 0.7723], ["Ta", 0.2154, 0.0539, 0.5903], ["Ta", 0.8209, 0.4852, 0.5404], ["O", 0.4443, 0.2203, 0.9068], ["O", 0.5191, 0.4637, 0.7397], ["O", 0.6613, 0.1413, 0.9039], ["O", 0.7871, 0.7931, 0.4966], ["O", 0.3479, 0.0976, 0.4976], ["O", 0.9385, 0.7681, 0.556], ["O", 0.8902, 0.667, 0.907], ["O", 0.2891, 0.2963, 0.5089], ["Ta", 0.3913, 0.9412, 0.7566], ["O", 0.0625, 0.5941, 0.8738], ["O", 0.3317, 0.9555, 0.5936], ["O", 0.5871, 0.626, 0.4732], ["Ta", 0.8501, 0.884, 0.5305], ["O", 0.0708, 0.9167, 0.801], ["O", 0.6392, 0.9239, 0.8443], ["O", 0.2171, 0.4949, 0.7269], ["O", 0.6724, 0.5824, 0.8607], ["Ta", 0.7266, 0.0884, 0.6557], ["O", 0.5526, 0.9744, 0.4835], ["O", 0.3685, 0.082, 0.949], ["O", 0.1384, 0.518, 0.7983], ["P", 0.4827, 0.5159, 0.777], ["O", 0.7867, 0.7564, 0.8466], ["Ta", 0.8232, 0.6133, 0.864], ["O", 0.4664, 0.5557, 0.5375], ["O", 0.2365, 0.0819, 0.6435], ["Ta", 0.5804, 0.7412, 0.743], ["Ta", 0.5241, 0.1029, 0.925], ["O", 0.5463, 0.5141, 0.9188], ["O", 0.1962, 0.6342, 0.6731], ["O", 0.5488, 0.4733, 0.8102], ["O", 0.359, 0.8185, 0.8759], ["O", 0.2132, 0.1397, 0.7244], ["O", 0.8829, 0.9381, 0.8239], ["O", 0.2742, 0.5251, 0.8751], ["Ta", 0.4377, 0.8856, 0.5643], ["Ta", 0.0259, 0.235, 0.8069], ["Ta", 0.5771, 0.6459, 0.529], ["O", 0.0652, 0.6666, 0.9767], ["O", 0.2392, 0.6904, 0.7395], ["O", 0.7138, 0.8468, 0.5651], ["Ta", 0.0958, 0.7655, 0.6608], ["O", 0.1986, 0.7044, 0.8357], ["Ta", 0.0651, 0.6224, 0.8213], ["P", 0.5959, 0.3424, 0.6528], ["O", 0.2702, 0.8681, 0.7746], ["P", 0.5554, 0.705, 0.6181], ["O", 0.3452, 0.878, 0.5248], ["O", 0.973, 0.092, 0.796], ["O", 0.3817, 0.4917, 0.9554], ["O", 0.7659, 0.5122, 0.9511], ["O", 0.1156, 0.3013, 0.5465], ["O", 0.7206, 0.5839, 0.5285], ["O", 0.184, 0.9914, 0.5416], ["O", 0.1502, 0.0605, 0.4678], ["Ta", 0.1924, 0.0192, 0.6901], ["O", 0.5606, 0.1583, 0.9759], ["O", 0.8688, 0.9453, 0.588], ["Ta", 0.2877, 0.6841, 0.8756], ["O", 0.193, 0.8719, 0.6615], ["O", 0.1052, 0.3321, 0.7733], ["Ta", 0.6452, 0.316, 0.5582], ["O", 0.0438, 0.727, 0.7846], ["O", 0.7799, 0.2912, 0.9218], ["O", 0.9079, 0.301, 0.8014], ["O", 0.1161, 0.9421, 0.7294], ["O", 0.5406, 0.0032, 0.7474], ["O", 0.7276, 0.969, 0.7705], ["O", 0.0318, 0.0262, 0.8593], ["Ta", 0.136, 0.8209, 0.7576], ["O", 0.7704, 0.3946, 0.5787], ["O", 0.6451, 0.2343, 0.6628], ["O", 0.5115, 0.6161, 0.6436], ["O", 0.0442, 0.0555, 0.6742], ["O", 0.6523, 0.8633, 0.7175], ["P", 0.0484, 0.9013, 0.9459], ["O", 0.9933, 0.8661, 0.6453], ["O", 0.8142, 0.955, 0.6593], ["O", 0.5473, 0.5621, 0.9884], ["O", 0.0106, 0.0099, 0.9324], ["O", 0.301, 0.3764, 0.5683], ["O", 0.6507, 0.4418, 0.67], ["O", 0.2655, 0.5236, 0.5151], ["O", 0.263, 0.1845, 0.5701], ["O", 0.178, 0.1546, 0.9195], ["O", 0.3365, 0.9127, 0.4522], ["O", 0.43, 0.4107, 0.8659], ["O", 0.5256, 0.9987, 0.5572], ["O", 0.0598, 0.7588, 0.7108], ["O", 0.9053, 0.4556, 0.4988], ["O", 0.4036, 0.8582, 0.9755], ["O", 0.784, 0.1175, 0.958], ["O", 0.068, 0.0423, 0.5997], ["Ta", 0.026, 0.1404, 0.9022], ["O", 0.23, 0.7037, 0.4895], ["O", 0.5585, 0.8025, 0.8949], ["O", 0.8727, 0.3672, 0.9874], ["O", 0.0296, 0.812, 0.9173], ["O", 0.4707, 0.0171, 0.8834], ["O", 0.505, 0.6346, 0.7751], ["O", 0.6252, 0.1739, 0.4861], ["O", 0.3667, 0.4943, 0.7828], ["O", 0.8635, 0.1322, 0.8932], ["P", 0.2536, 0.6037, 0.71], ["O", 0.6551, 0.1738, 0.5606], ["O", 0.5105, 0.349, 0.5396], ["O", 0.9915, 0.2339, 0.943], ["O", 0.1666, 0.9097, 0.9542], ["O", 0.463, 0.775, 0.6048], ["P", 0.2595, 0.1637, 0.7644], ["O", 0.4428, 0.634, 0.8596], ["O", 0.3416, 0.2842, 0.9788], ["P", 0.4803, 0.5601, 0.9518], ["O", 0.9011, 0.5816, 0.5738], ["P", 0.9939, 0.9912, 0.8198], ["O", 0.8545, 0.1354, 0.6371], ["P", 0.653, 0.9739, 0.7366], ["Ta", 0.3091, 0.2161, 0.9313], ["Ta", 0.3875, 0.4296, 0.523], ["O", 0.8436, 0.4683, 0.8809], ["P", 0.2019, 0.586, 0.4848], ["O", 0.7592, 0.0067, 0.5188], ["P", 0.9298, 0.693, 0.5902], ["O", 0.6149, 0.758, 0.9784], ["O", 0.4555, 0.8102, 0.736], ["O", 0.5246, 0.7786, 0.5326], ["O", 0.0301, 0.6825, 0.6145], ["O", 0.483, 0.3712, 0.6685], ["Ta", 0.7529, 0.8685, 0.614], ["O", 0.9926, 0.5037, 0.9371], ["O", 0.5786, 0.9669, 0.9483], ["O", 0.7219, 0.3648, 0.513], ["O", 0.083, 0.5703, 0.4935], ["O", 0.6051, 0.6307, 0.7086], ["O", 0.328, 0.97, 0.7094]]}, "structure_after_r2scan": {"lattice_angstrom": [[12.697, 0.0, 0.0], [0.0, 12.697, 0.0], [0.0, 0.0, 35.25]], "sites_fractional": [["Ga", 0.0176, 0.0116, 0.455], ["In", 0.2472, 0.2212, 0.4546], ["Ga", 0.0027, 0.4998, 0.4602], ["In", 0.2604, 0.7666, 0.4361], ["Ga", 0.4735, 0.9744, 0.4379], ["In", 0.7383, 0.2791, 0.4578], ["Ga", 0.509, 0.5269, 0.4397], ["In", 0.7264, 0.7275, 0.4468], ["Sb", 0.1134, 0.367, 0.4137], ["Sb", 0.3893, 0.1361, 0.4014], ["Sb", 0.0991, 0.8789, 0.4024], ["Sb", 0.3888, 0.6368, 0.3955], ["Sb", 0.6217, 0.3848, 0.4028], ["Sb", 0.8835, 0.1399, 0.4158], ["Sb", 0.6168, 0.8675, 0.4003], ["Sb", 0.8901, 0.6207, 0.4095], ["Ga", 0.9997, 0.2509, 0.3636], ["In", 0.2486, 0.002, 0.3612], ["Ga", 0.9945, 0.746, 0.3596], ["In", 0.2426, 0.4932, 0.3638], ["Ga", 0.5059, 0.2574, 0.3581], ["In", 0.7584, 0.0091, 0.3639], ["Ga", 0.5068, 0.7544, 0.3541], ["In", 0.759, 0.5067, 0.3598], ["Sb", 0.1164, 0.125, 0.3152], ["Sb", 0.3836, 0.375, 0.3152], ["Sb", 0.1164, 0.625, 0.3152], ["Sb", 0.3836, 0.875, 0.3152], ["Sb", 0.6164, 0.125, 0.3152], ["Sb", 0.8836, 0.375, 0.3152], ["Sb", 0.6164, 0.625, 0.3152], ["Sb", 0.8836, 0.875, 0.3152], ["Ga", 0.0, 0.0, 0.2702], ["In", 0.25, 0.25, 0.2702], ["Ga", 0.0, 0.5, 0.2702], ["In", 0.25, 0.75, 0.2702], ["Ga", 0.5, 0.0, 0.2702], ["In", 0.75, 0.25, 0.2702], ["Ga", 0.5, 0.5, 0.2702], ["In", 0.75, 0.75, 0.2702], ["Sb", 0.1164, 0.375, 0.2251], ["Sb", 0.3836, 0.125, 0.2251], ["Sb", 0.1164, 0.875, 0.2251], ["Sb", 0.3836, 0.625, 0.2251], ["Sb", 0.6164, 0.375, 0.2251], ["Sb", 0.8836, 0.125, 0.2251], ["Sb", 0.6164, 0.875, 0.2251], ["Sb", 0.8836, 0.625, 0.2251], ["Ga", 0.0, 0.25, 0.1801], ["In", 0.25, 0.0, 0.1801], ["Ga", 0.0, 0.75, 0.1801], ["In", 0.25, 0.5, 0.1801], ["Ga", 0.5, 0.25, 0.1801], ["In", 0.75, 0.0, 0.1801], ["Ga", 0.5, 0.75, 0.1801], ["In", 0.75, 0.5, 0.1801], ["Sb", 0.1164, 0.125, 0.1351], ["Sb", 0.3836, 0.375, 0.1351], ["Sb", 0.1164, 0.625, 0.1351], ["Sb", 0.3836, 0.875, 0.1351], ["Sb", 0.6164, 0.125, 0.1351], ["Sb", 0.8836, 0.375, 0.1351], ["Sb", 0.6164, 0.625, 0.1351], ["Sb", 0.8836, 0.875, 0.1351], ["Ga", 0.0011, 0.0002, 0.0892], ["In", 0.2427, 0.2526, 0.0882], ["Ga", 0.0022, 0.5, 0.0877], ["In", 0.249, 0.7507, 0.0925], ["Ga", 0.4989, 0.9996, 0.0924], ["In", 0.753, 0.245, 0.0877], ["Ga", 0.501, 0.4968, 0.0915], ["In", 0.7528, 0.7511, 0.0906], ["Sb", 0.107, 0.3643, 0.037], ["Sb", 0.3668, 0.1028, 0.0471], ["Sb", 0.1404, 0.8911, 0.0479], ["Sb", 0.3689, 0.6077, 0.0492], ["Sb", 0.6051, 0.3689, 0.0437], ["Sb", 0.8723, 0.1087, 0.0399], ["Sb", 0.6138, 0.8791, 0.0478], ["Sb", 0.8844, 0.6297, 0.0446], ["Ga", 0.9591, 0.2498, 0.9923], ["In", 0.2921, 0.967, 0.986], ["Ga", 0.0209, 0.762, 0.0101], ["In", 0.2823, 0.4508, 0.9983], ["Ga", 0.4738, 0.2342, 0.0059], ["In", 0.6856, 0.0358, 0.9931], ["Ga", 0.5214, 0.707, 0.0143], ["In", 0.7611, 0.4808, 0.0052], ["Ta", 0.5471, 0.5249, 0.8597], ["Ta", 0.7591, 0.8628, 0.8117], ["O", 0.5861, 0.3472, 0.6051], ["Ta", 0.965, 0.0112, 0.6324], ["Ta", 0.4994, 0.8919, 0.8544], ["Ta", 0.2694, 0.9921, 0.4925], ["O", 0.437, 0.6725, 0.932], ["Ta", 0.5171, 0.8217, 0.9409], ["O", 0.701, 0.0615, 0.7052], ["P", 0.2287, 0.3017, 0.5471], ["O", 0.2691, 0.374, 0.8271], ["Ta", 0.629, 0.0645, 0.5144], ["O", 0.0431, 0.2362, 0.8577], ["O", 0.2079, 0.5789, 0.444], ["O", 0.2091, 0.6826, 0.9163], ["O", 0.6866, 0.767, 0.7775], ["O", 0.6649, 0.0068, 0.6185], ["O", 0.4206, 0.4418, 0.4686], ["Ta", 0.8768, 0.422, 0.9298], ["O", 0.3088, 0.2799, 0.7576], ["O", 0.1814, 0.1532, 0.7894], ["O", 0.9328, 0.5965, 0.8211], ["Ta", 0.2355, 0.4134, 0.7722], ["Ta", 0.0487, 0.6507, 0.9231], ["P", 0.7783, 0.1715, 0.9167], ["O", 0.8444, 0.7375, 0.6126], ["O", 0.2821, 0.3401, 0.896], ["O", 0.4577, 0.8966, 0.8043], ["O", 0.9633, 0.9494, 0.498], ["Ta", 0.5207, 0.5226, 0.683], ["O", 0.9832, 0.8773, 0.9783], ["O", 0.3782, 0.578, 0.6954], ["P", 0.3212, 0.4123, 0.8636], ["O", 0.6116, 0.6488, 0.5805], ["O", 0.6401, 0.7772, 0.6335], ["O", 0.3576, 0.0881, 0.7683], ["Ta", 0.2193, 0.06, 0.5862], ["Ta", 0.8225, 0.4912, 0.5367], ["O", 0.4484, 0.221, 0.9047], ["O", 0.5286, 0.4671, 0.7349], ["O", 0.6654, 0.1413, 0.9014], ["O", 0.7949, 0.8006, 0.4928], ["O", 0.3507, 0.1046, 0.4939], ["O", 0.9439, 0.7709, 0.5528], ["O", 0.9009, 0.6659, 0.9041], ["O", 0.2842, 0.3061, 0.5059], ["Ta", 0.4025, 0.942, 0.753], ["O", 0.0782, 0.591, 0.8735], ["O", 0.3376, 0.963, 0.5891], ["O", 0.5888, 0.6285, 0.4692], ["Ta", 0.8562, 0.8896, 0.5277], ["O", 0.0857, 0.92, 0.7977], ["O", 0.6497, 0.92, 0.8377], ["O", 0.2225, 0.4948, 0.7237], ["O", 0.687, 0.5712, 0.8593], ["Ta", 0.7322, 0.0923, 0.6524], ["O", 0.5555, 0.9799, 0.4802], ["O", 0.3711, 0.0806, 0.9448], ["O", 0.1556, 0.5249, 0.7965], ["P", 0.4925, 0.5191, 0.7725], ["O", 0.7936, 0.749, 0.842], ["Ta", 0.8375, 0.6072, 0.8614], ["O", 0.4649, 0.5672, 0.5323], ["O", 0.2431, 0.0818, 0.6397], ["Ta", 0.591, 0.7417, 0.7374], ["Ta", 0.5274, 0.1032, 0.9221], ["O", 0.5414, 0.5123, 0.9157], ["O", 0.1997, 0.6323, 0.6696], ["O", 0.5603, 0.4785, 0.8053], ["O", 0.3769, 0.8207, 0.8776], ["O", 0.2226, 0.141, 0.7193], ["O", 0.8968, 0.9297, 0.8192], ["O", 0.2916, 0.5256, 0.8733], ["Ta", 0.4436, 0.8925, 0.5606], ["Ta", 0.0312, 0.2333, 0.8032], ["Ta", 0.5811, 0.6525, 0.5247], ["O", 0.0729, 0.6691, 0.9754], ["O", 0.247, 0.6908, 0.7352], ["O", 0.7215, 0.8497, 0.562], ["Ta", 0.1011, 0.7646, 0.6577], ["O", 0.2173, 0.7063, 0.8379], ["Ta", 0.0852, 0.6267, 0.8217], ["P", 0.5984, 0.3445, 0.6481], ["O", 0.2809, 0.8672, 0.7698], ["P", 0.559, 0.707, 0.6135], ["O", 0.3542, 0.8856, 0.5203], ["O", 0.9803, 0.0895, 0.7929], ["O", 0.373, 0.4941, 0.9517], ["O", 0.7746, 0.51, 0.9471], ["O", 0.1144, 0.3146, 0.5454], ["O", 0.7269, 0.5927, 0.5225], ["O", 0.1891, 0.9955, 0.538], ["O", 0.1539, 0.0675, 0.4643], ["Ta", 0.2028, 0.0177, 0.6863], ["O", 0.5634, 0.1589, 0.9732], ["O", 0.8746, 0.9481, 0.5851], ["Ta", 0.3067, 0.6844, 0.8781], ["O", 0.1998, 0.8695, 0.6586], ["O", 0.1125, 0.3372, 0.7727], ["Ta", 0.6426, 0.3229, 0.5532], ["O", 0.0606, 0.7295, 0.7841], ["O", 0.7834, 0.2914, 0.919], ["O", 0.9129, 0.2939, 0.7937], ["O", 0.1264, 0.9438, 0.7262], ["O", 0.552, 0.0035, 0.7451], ["O", 0.7411, 0.9671, 0.766], ["O", 0.0383, 0.0253, 0.8563], ["Ta", 0.1463, 0.8214, 0.7542], ["O", 0.7635, 0.4053, 0.5746], ["O", 0.6499, 0.2374, 0.6579], ["O", 0.5133, 0.6191, 0.6388], ["O", 0.0533, 0.0558, 0.6708], ["O", 0.6611, 0.8666, 0.7122], ["P", 0.0532, 0.9019, 0.9434], ["O", 1.0, 0.8673, 0.6422], ["O", 0.8207, 0.9569, 0.6559], ["O", 0.5339, 0.5716, 0.9839], ["O", 0.014, 0.0096, 0.929], ["O", 0.3018, 0.3863, 0.565], ["O", 0.6544, 0.4449, 0.6636], ["O", 0.2628, 0.5366, 0.5119], ["O", 0.2611, 0.1939, 0.5668], ["O", 0.1784, 0.1585, 0.9164], ["O", 0.3368, 0.9177, 0.4483], ["O", 0.4418, 0.4059, 0.8603], ["O", 0.532, 0.0051, 0.554], ["O", 0.066, 0.7611, 0.7078], ["O", 0.9072, 0.4528, 0.496], ["O", 0.4017, 0.8534, 0.9722], ["O", 0.7864, 0.1181, 0.9557], ["O", 0.0729, 0.0458, 0.5962], ["Ta", 0.0287, 0.1415, 0.8996], ["O", 0.2183, 0.7217, 0.492], ["O", 0.5745, 0.8067, 0.8912], ["O", 0.8758, 0.3663, 0.9855], ["O", 0.0381, 0.8111, 0.915], ["O", 0.4829, 0.02, 0.8782], ["O", 0.5116, 0.6381, 0.7693], ["O", 0.6307, 0.177, 0.4811], ["O", 0.377, 0.4945, 0.7783], ["O", 0.8664, 0.1316, 0.8907], ["P", 0.259, 0.6023, 0.7061], ["O", 0.6565, 0.1808, 0.5554], ["O", 0.5091, 0.3602, 0.5345], ["O", 0.9916, 0.2375, 0.94], ["O", 0.1707, 0.9133, 0.9519], ["O", 0.4684, 0.7786, 0.5999], ["P", 0.266, 0.1647, 0.7597], ["O", 0.4605, 0.6346, 0.8544], ["O", 0.3431, 0.2835, 0.976], ["P", 0.4715, 0.5619, 0.9469], ["O", 0.9042, 0.5851, 0.5704], ["P", 0.0044, 0.9895, 0.8166], ["O", 0.8615, 0.1366, 0.6343], ["P", 0.664, 0.9744, 0.733], ["Ta", 0.3125, 0.2165, 0.9288], ["Ta", 0.3848, 0.4422, 0.5196], ["O", 0.8623, 0.4633, 0.8783], ["P", 0.1917, 0.6047, 0.4859], ["O", 0.7641, 0.0111, 0.5153], ["P", 0.9343, 0.6958, 0.5868], ["O", 0.6067, 0.7575, 0.9733], ["O", 0.4668, 0.8137, 0.7313], ["O", 0.5328, 0.7859, 0.5278], ["O", 0.0348, 0.6842, 0.6109], ["O", 0.4873, 0.3722, 0.6651], ["Ta", 0.758, 0.8708, 0.6113], ["O", 0.0016, 0.5039, 0.9364], ["O", 0.5755, 0.9667, 0.946], ["O", 0.7216, 0.3709, 0.5086], ["O", 0.0757, 0.5794, 0.4957], ["O", 0.613, 0.6327, 0.7025], ["O", 0.339, 0.9718, 0.7055]]}, "definitions": "The barrier for holes is the channel's valence edge less the insulator's, and that for electrons is the insulator's conduction edge less the channel's. By our own rule, the glass's valence edge passes over one filled level for every 20 anions, which in oxides usually puts it 0.2 to 0.7 eV under the highest, and with nitrogen can put it further. Its conduction edge passes over up to as many empty levels that are spread over fewer than ten atoms.", "notes_on_the_results": {"caveats": ["The channel has next to no gap in this calculation, and any that the real one has would lower the barrier for electrons."]}, "run_times": ["r²SCAN and HSE06 on the channel's crystal in our DFT code (8 atoms): 296 s on 16 vCPUs (Intel Xeon).", "melt, quench and vibrations of the glass with PET-MAD, 6 runs (105 atoms): 1,186 to 1,490 s each on 4 vCPUs (Intel Xeon).", "r²SCAN relaxation of the glass in our DFT code, 6 runs (105 atoms): 248 to 983 s each on 16 vCPUs (AMD EPYC, Intel Xeon).", "levels of the glass in our DFT code, once with HSE06 and twice with dielectric-dependent PBE0, 6 runs (105 atoms): 275 to 430 s each on 16 vCPUs (AMD EPYC, Intel Xeon).", "melt and quench of the insulator on the channel with PET-MAD, 10 runs (261 atoms): 1,205 to 3,281 s each on 16 vCPUs (AMD EPYC).", "r²SCAN relaxation of the stack in our DFT code, 10 runs (261 atoms): 444 to 1,252 s each on 16 vCPUs (AMD EPYC, Intel Xeon)."]}